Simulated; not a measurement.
{"formula": "Ag2Sc2HfS6", "space_group": "P-31m", "property": "infrared spectrum", "method": {"name": "r²SCAN, from the harmonic vibrations at Γ and the Born charges", "program": "dft", "known_error": "In our tests of r²SCAN on 200 measured infrared and Raman lines of 41 crystals, half of the frequencies were within 1.6% and nine in ten within 7%, soft ones worst, but no intensity was compared with a measurement."}, "notes": ["By symmetry, the optical modes are 2A1g + 5Eg, seen in Raman spectra alone; 4A2u + 5Eu, seen in infrared spectra alone; and A1u + 3A2g, seen in neither.", "Only a few kinds of bond are examined in naming a mode's motion, so it may also stretch others.", "The lines are at their harmonic, transverse frequencies. Stability away from Γ wasn't calculated. Intensities are areas, averaged over directions and for a mole of the formula as it's written. A relative one has the largest as 100, and is null where symmetry forbids the line. Brackets give the direction of the field that is absorbed. Only the main shares of the kinetic energy are given.", "The values leave out spin–orbit coupling.", "The remaining notes are on the crystal's structure and ground state.", "r²SCAN puts Cu's and Ag's filled d levels too high, so such a compound's gap is typically 0.6 to 1.1 eV too narrow, and can close."], "values": {"infrared_active_lines": 9, "strongest_line_cm-1": 222, "its_intensity_km_per_mol": 4184, "total_intensity_km_per_mol": 6697, "highest_polar_longitudinal_frequency_cm-1": 365, "lines": [{"frequency_cm-1": 43, "symmetry": "Eu (⊥ c)", "relative_intensity": 1, "raman_active": false, "kinetic_energy": "Ag 68%"}, {"frequency_cm-1": 46, "symmetry": "Eg", "relative_intensity": null, "raman_active": true, "kinetic_energy": "Ag 99%"}, {"frequency_cm-1": 76, "symmetry": "A2g", "relative_intensity": null, "raman_active": false, "kinetic_energy": "Ag 98%"}, {"frequency_cm-1": 85, "symmetry": "A2u (∥ c)", "relative_intensity": 0, "raman_active": false, "kinetic_energy": "Hf 63%, Ag 21%"}, {"frequency_cm-1": 110, "symmetry": "A2u (∥ c)", "relative_intensity": 2, "raman_active": false, "kinetic_energy": "Ag 46%, S 33%, Sc 19%"}, {"frequency_cm-1": 139, "symmetry": "Eu (⊥ c)", "relative_intensity": 24, "raman_active": false, "kinetic_energy": "Hf 57%, S 35%"}, {"frequency_cm-1": 151, "symmetry": "A2g", "relative_intensity": null, "raman_active": false, "kinetic_energy": "Sc 73%, S 27%"}, {"frequency_cm-1": 196, "symmetry": "Eg", "relative_intensity": null, "raman_active": true, "kinetic_energy": "S 57%, Sc 43%"}, {"frequency_cm-1": 222, "symmetry": "Eu (⊥ c)", "relative_intensity": 100, "raman_active": false, "kinetic_energy": "S 53%, Sc 46%", "motion": "stretches Sc–S"}, {"frequency_cm-1": 227, "symmetry": "Eg", "relative_intensity": null, "raman_active": true, "kinetic_energy": "S 94%"}, {"frequency_cm-1": 231, "symmetry": "Eu (⊥ c)", "relative_intensity": 7, "raman_active": false, "kinetic_energy": "S 83%, Sc 15%", "motion": "stretches Sc–S"}, {"frequency_cm-1": 256, "symmetry": "A2u (∥ c)", "relative_intensity": 1, "raman_active": false, "kinetic_energy": "S 90%", "motion": "stretches Hf–S"}, {"frequency_cm-1": 264, "symmetry": "A2g", "relative_intensity": null, "raman_active": false, "kinetic_energy": "S 72%, Sc 26%", "motion": "stretches Sc–S"}, {"frequency_cm-1": 270, "symmetry": "Eg", "relative_intensity": null, "raman_active": true, "kinetic_energy": "S 100%", "motion": "stretches Hf–S"}, {"frequency_cm-1": 274, "symmetry": "Eu (⊥ c)", "relative_intensity": 0, "raman_active": false, "kinetic_energy": "S 88%", "motion": "stretches Hf–S and Sc–S"}, {"frequency_cm-1": 283, "symmetry": "A1g", "relative_intensity": null, "raman_active": true, "kinetic_energy": "S 100%", "motion": "stretches Sc–S"}, {"frequency_cm-1": 283, "symmetry": "Eg", "relative_intensity": null, "raman_active": true, "kinetic_energy": "Sc 51%, S 49%", "motion": "stretches Sc–S"}, {"frequency_cm-1": 295, "symmetry": "A1u", "relative_intensity": null, "raman_active": false, "kinetic_energy": "S 100%", "motion": "stretches Sc–S"}, {"frequency_cm-1": 322, "symmetry": "A2u (∥ c)", "relative_intensity": 23, "raman_active": false, "kinetic_energy": "Sc 50%, S 44%", "motion": "stretches Sc–S"}, {"frequency_cm-1": 340, "symmetry": "A1g", "relative_intensity": null, "raman_active": true, "kinetic_energy": "S 100%", "motion": "stretches Hf–S"}]}, "structure": {"cell": {"a": 6.383, "c": 6.392}, "sites": [["Ag", "2c", "1/3", "2/3", 0], ["Sc", "2d", "1/3", "2/3", 0.5], ["Hf", "1b", 0, 0, 0.5], ["S", "6k", 0.3284, 0, 0.2735]], "relaxed_in": "r²SCAN", "starting_structure": "a calculated one from the Alexandria database"}, "ground_state": {"method": "r²SCAN", "program": "dft", "energy_above_hull_meV_per_atom": 20, "magnetic_order": "none"}, "notes_on_the_results": {"notes": ["The Born charges, as means over directions and each element's atoms, are 1.46 for Ag, 3.71 for Sc, 5.68 for Hf and −2.67 for S. A line's dipole needn't follow from the mean Born charges, since their principal values run from 2.48 to 4.33 for Sc, from 3.91 to 6.57 for Hf and from −3.33 to −1.79 for S.", "The remaining notes are on the crystal's structure and ground state.", "The crystal's relaxation began in space group C2/m with 11 atoms in the primitive cell, and ended within 0.03 Å of the higher symmetry of space group P-31m."]}, "run_times": {"this_property": ["r²SCAN DFPT Γ-point phonons, permittivity and Born charges with their ground state (11 atoms, 72 k-points, 7×7×7 k-mesh for the density and further k-points of its own for the field's response): 1.8 min on 16 vCPUs (AMD EPYC)."]}}